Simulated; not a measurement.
{"formula": "Cs3Sc2Br9", "space_group": "P6_3/mmc", "property": "relaxed structure and formation energy", "method": {"name": "r²SCAN+rVV10", "program": "dft"}, "notes": ["A learned potential took the relaxation's first steps, and DFT finished it. No distortion of lower symmetry was looked for, except any that an order of spins or orbitals brings, so the crystal may be unstable against one.", "The hull is built from a list of measured and predicted phases of these elements, in the same method. Most of those were relaxed by a learned potential and then loosely by DFT, which in a few left the potential's cell as it was.", "In our tests the cohesive energies of 22 transition metals missed by 0.4 eV per atom on average, and a compound carries its elements' errors in proportion.", "A label such as Cs1 counts that element's sites, in the structure's order.", "The formation energy is relative to bcc Cs, hcp Sc (ferromagnetic in r²SCAN+rVV10, unlike the real metal; the moments lower that metal by about 40 meV per Sc atom) and solid Br₂.", "The relaxed crystal is itself among the listed phases, one from the Materials Project.", "The gap of a halide in r²SCAN+rVV10 is typically 25 to 35% too narrow, by our tests."], "structure": {"cell": {"a": 7.613, "c": 19.026}, "sites": [["Cs", "2b", 0, 0, 0.25], ["Cs", "4f", "1/3", "2/3", 0.0778], ["Sc", "4f", "1/3", "2/3", 0.6545], ["Br", "6h", 0.5078, 0.0156, 0.25], ["Br", "12k", 0.1674, 0.3348, 0.5861]], "relaxed_in": "r²SCAN+rVV10", "before_relaxation": {"source": "a calculated one from the Materials Project", "space_group": "P6_3/mmc", "cell": {"a": 7.755, "c": 19.439}, "sites": [["Cs", "2b", 0, 0, 0.25], ["Cs", "4f", "1/3", "2/3", 0.0748], ["Sc", "4f", "1/3", "2/3", 0.6557], ["Br", "6h", 0.511, 0.022, 0.25], ["Br", "12k", 0.1699, 0.3398, 0.5881]]}}, "values": {"formation_energy_eV_per_atom": -2.081, "energy_above_hull_meV_per_atom": 0, "cohesive_energy_eV_per_atom": 3.8, "band_gap_eV": 3.27, "gap_is_direct": true, "least_direct_gap_eV": 3.27, "density_g_per_cm3": 4.2, "volume_Å3_per_atom": 34.11, "magnetic_order": "none", "dimensions_of_bonding": 3, "is_polar": false, "nearest_neighbours_Å": {"Sc–Br": 2.54, "Cs–Br": 3.81}, "neighbours": {"Cs1": "12 Br (6 at 3.81 and 6 at 3.82 Å) [CsBr₁₂ anticuboctahedron]", "Cs2": "12 Br (9 at 3.81 and 3 at 4.00 Å) [CsBr₁₂ cuboctahedron]", "Sc": "6 Br (3 at 2.54 and 3 at 2.77 Å) [ScBr₆ octahedron, angles 82 to 96°]", "Br1": "2 Sc at 2.77 Å (82° apart) and 4 Cs (2 at 3.81 and 2 at 4.00 Å)", "Br2": "1 Sc at 2.54 Å and 4 Cs (3 at 3.81 and 1 at 3.82 Å)"}, "shortest_distances_of_other_pairs_Å": {"Sc–Sc": 3.63}, "lowest_mixture_of_other_formulas": [{"formula": "Cs3ScBr6", "space_group": "C2/c", "share_of_atoms": 0.714, "formation_energy_eV_per_atom": -2.074, "structure_is_by_analogy": true}, {"formula": "ScBr3", "space_group": "R-3", "share_of_atoms": 0.286, "formation_energy_eV_per_atom": -1.954, "structure_is_by_analogy": true}], "energy_above_that_mixture_meV_per_atom": -41}, "notes_on_the_results": {"notes": ["Through its 6 Br, Sc shares a face with 1 Sc. That count leaves out Cs.", "Another structure of this formula, one built by analogy with a form of Cs₃Y₂Br₉, in space group R-3c, lies 1 meV per atom above the crystal, which counts as a tie, and has nearly the same volume.", "No moments survive from a start with parallel spins.", "The band gap is direct, at Γ."], "on_the_method": {"known_error": "On compounds with a large volume per atom in our tests, it missed measured formation enthalpies by 0.06 eV per atom and volumes by 1.7% on average. Its competing phases and elements may have used any of our builds. Put on one zero, their energies agreed within 0.13 meV per atom in nine of ten, but about one magnetic run in fifty ended in another state."}}, "run_times": {"relaxation_and_ground_state": ["The learned potential PET-MAD, first guess at the structure, which DFT may not use (28 atoms): 12 s on 4 vCPUs (AMD EPYC).", "r²SCAN+rVV10 single point, 2 runs (28 atoms): 14 s (50 k-points) and 23 s (18 k-points, spin-polarised) on 16 vCPUs (Intel Xeon).", "r²SCAN+rVV10 relaxation (28 atoms, 18 k-points, 7 steps): 38 s on 16 vCPUs (Intel Xeon).", "r²SCAN+rVV10 single point with band energies, 2 runs (28 atoms, 18 k-points): 38 s (bands at 26 k-points) and 52 s (bands at 3 k-points) on 16 vCPUs (Intel Xeon).", "Together these used 45 vCPU-minutes."]}}